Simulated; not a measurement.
{"defect": "a dangling bond on O, backed by one Ge", "passivant": "H", "place": "1.6 Å into the amorphous GeO₂ from interface 1, Ge(110) under GeO₂", "stack": "GeO₂ on Ge(110)", "series": ["H on the dangling bonds in a stack of GeO₂ on Ge(110)"], "model": "The clean cell has 202 atoms and is 11.4 × 12.0 Å in the plane. It repeats 16 Å of Ge and 12 Å of amorphous GeO₂, with no vacuum. In the plane the Ge has r²SCAN's lattice constant (a = 5.677 Å). The film is one small, fully bonded network of about 3.7 g/cm³, which stands in for the glass. The channel's atoms with one, two and three bonds to O number 10, 0 and 1 at interface 1, and 10, 0 and 1 at interface 2. The cell is one of 48 networks that were annealed by switching bonds under a model of springs, with four H atoms on chosen sorts of site. The learned potential PET-MAD relaxed the lowest, and r²SCAN chose among eight for a low energy, a clean gap, a small field in the channel and a usual density. The cell was aged until 47 anneals and pushes with PET-MAD proposed nothing that r²SCAN put 0.01 eV lower. r²SCAN then relaxed its atoms and its period. A real interface has many local structures, and this is only one.", "method": "Plane-wave PAW DFT in our DFT code, with waves that fade out about a cutoff of 510 eV and end at 561, the one k-point (¼, ¼, ¼) and 0.01 eV of Gaussian smearing. The meta-GGA r²SCAN and the screened hybrid HSE06 each relaxed all the atoms, at a fixed lattice. The learned potential PET-MAD, which knows no charge, relaxed 21 starts of the bare defect and 13 with the passivant, and proposed their forms. Rough neutral single points, and then the relaxed states' orbitals, suggested which charges could be stable with the Fermi level between about -1.6 and 2.0 eV on HSE06's scale below. No charge past ±4 was tried, nor past ±2 in a cell that differs from the clean one only by an O atom or an added H. r²SCAN relaxed the likeliest forms, and any that were built by rule, with the charge +4, +3, +1, 0 or −1 when bare and 0 with the passivant. In each charge that the passivated one held, it also relaxed any new form among the lowest two that another learned potential found from those forms and 32 or more distortions. HSE06 relaxed the lowest of them, and further starts. Each charge's lowest state was then solved again with a free spin and a search for lower electronic states. A charge counts only if it stays at the defect, and its periodic images are removed by this study's own solution of Komsa and Pasquarello's model for layered dielectrics. The single points are only of the charges that HSE06 holds. So small a cell can't show a shallow level. A layer's band edges are calculated apart, in the same functional on a k-mesh, and lined up by the potential at its inner atoms. They are the bulk material's, and lack a thin layer's confinement, though a monolayer's are those of the lone sheet. A crystal's have r²SCAN's shift from spin–orbit coupling, which nothing else has, and a glass's lie in the tails of its bands. No energy has vibrations or temperature.", "known_errors": "Against 10 measured activation energies of H₂'s reaction with dangling bonds and of the H's loss, with zero-point terms, HSE06 was 0.35 eV off on average (16% of their size). That missed our marks, but beat predicting no change between like cases. The others' mean misses were: HISS 0.36 eV (17%), r²SCAN 0.39 eV (18%). At the Si and Ge of a channel, its barriers counted from H₂ in the gas were on average 0.33 eV too low (21%), and its energies to free an H atom 0.48 eV too high (18%). Some of the measured barriers count from H₂ dissolved in the oxide, which could move that first error by 0.1 eV (6%) either way. Those are all in Si, SiGe, SiC or SiO₂, and no other material's, passivant's or step's energy was checked. r²SCAN's anharmonic X–H stretches were on average 2.6% from 12 measured ones, some of them on free surfaces. That failed our check, as it did no better between like cases than predicting no change. Against 10 measured levels of dangling bonds at Si and SiC under SiO₂, HSE06 was 0.58 eV off on average (28% of the gap). That failed our check, as it did no better between like cases than predicting no change. On Si its +1/0 levels were on average 0.31 eV too low (28%), and its 0/−1 levels 0.13 eV too high (12%). On SiC those of a C adatom over a second-layer C, which may not be the measured centre, were 2.01 eV too high (62%). Against 46 measured levels of main-group defects in bulk crystals, placed in the middle of such stacks' channels, HSE06 gave a value for 43, and was 0.13 eV off on average (7% of the gap). That missed our marks, but beat predicting no change between like cases. Against 24 measured levels of transition metals placed likewise, HSE06 was 0.18 eV off on average (13% of the gap). That passed our check. Against 9 measured levels in insulators, which are less surely assigned, HSE06 gave a value for 7, and was 0.54 eV off on average (8% of the insulator's calculated gap), mostly too low. That missed our marks, but beat predicting no change between like cases. Against 36 measured valence offsets at insulators, HSE06 was 0.73 eV off on average (36% of their size), mostly too low. That missed our marks, but beat predicting no change between like cases. HSE06's isotropic hyperfine couplings were a median of 22% from 9 measured ones. That missed our marks, but beat predicting no change between like cases. This stack's HSE06 barrier for holes from Ge into amorphous GeO₂, as a mean over its interfaces, is 0.70 eV (17%) under the median of 3 laboratories' measurements, which span 0.9 eV. A 4×4 k-mesh moved r²SCAN's formation energies of seven defects by up to 0.03 eV (about 1%) in a stack on Si that is 12 Å wide, and a Si vacancy's by 0.18 eV (about 5%) in one of 11 Å. The search for forms had one round unless the method says two, and it can miss a lower one, above all in a glass. After one round, a harder search put some charge over 0.1 eV lower in r²SCAN in 18 of 70 random defects, by 0.55 eV on average (19% of those formation energies) and up to 1.3. After two, a third round did so in 8 of 50 others, by 0.47 eV on average (23% of those formation energies) and up to 1.0. A state with fewer than two unpaired electrons had our DFT code's light search for lower electronic states, and its standard one lowered none of 180 such states. In 139 defects, VASP's r²SCAN levels on the same structures differed by 0.02 eV on average (0.8% of the first layer's HSE06 gap). In 73 cases drawn at random, a wider search from another seed found a passivated form over 0.1 eV lower in r²SCAN for 21, by up to 3.44 eV (74% of its binding energy). In 69 cases, VASP's r²SCAN binding energy on the same structures differed by 0.03 eV on average (0.5%).", "notes": ["The passivated site is the clean stack's own, which was built round this H.", "In each charge the search preferred forms in which the passivant stays as a cap on that atom. One with other bonds can be lower.", "The lone interstitial: In HSE06's charge +1 it brings the new bond O188–H203. In HSE06's charge −1 it brings the new bonds Ge115–O141 and O188–H203. In HSE06's charge 0 and −1 the defect's rebonding has left Ge10 short of a bond, about 7 Å away and 0.9 Å into the Ge from interface 2, Ge(110) under GeO₂. In charge 0 an unpaired electron is centred there. A carrier on such an atom counts as staying at the defect, but the place given and the model of the images don't follow it there. ", "Where a charge has rebonded, that goes into its binding and reaction energies too.", "Bare: In HSE06's charge +1 and 0 every held start rebonded, so that the defect left the site at which it was made, or spread into the glass. A level to a charge that stayed includes that rearrangement, which needn't be undone when the carrier returns.", "Bare: In r²SCAN charge +1 lies 0.54 eV lower, by its relaxation alone, once the defect has moved to a site nearby, which isn't counted here.", "Bare: In r²SCAN charge −1 lies 0.54 eV lower, by its relaxation alone, once the defect has moved to a site nearby, which isn't counted here.", "Bare: In charge +1 the atoms ended in different forms in HSE06 and r²SCAN, so part of their difference is one of structure.", "Bare: In HSE06's charge 0 the defect's rebonding has left Ge83 short of a bond, about 5 Å away and 2.9 Å into the Ge from interface 1, Ge(110) under GeO₂. In charge 0 an unpaired electron is centred there. A carrier on such an atom counts as staying at the defect, but the place given and the model of the images don't follow it there. ", "Bare: The defect may have further levels in its own layer's wider gap, since a charge whose orbital lies in the bands of Ge can't be kept on it here.", "Bare: At a level outside the gap of Ge, one of the two charges would in time give its carrier to those bands. It stays at the defect here, since this thin cell's gap is wider or its own atoms hold it.", "With the passivant: No other charge was run, as no form had an orbital at the defect that could take one in that range. This cell can't show a shallow level.", "With the passivant: The defect may have further levels in its own layer's wider gap, since a charge whose orbital lies in the bands of Ge can't be kept on it here."], "conventions": "Edges, levels and orbitals count from each functional's own valence edge of Ge, where that layer comes nearest to the bare defect, though a lone interstitial inside that layer counts from the edge at its own place. A built-in field makes that edge vary with depth, which moves any energy that changes the charge. A binding energy is what it takes to remove the passivant, and a reaction energy is negative where passivation gives energy off. An energy at an edge or at mid-gap has the Fermi level there in Ge, and each defect in its lowest held charge. Atoms keep their numbers in the clean stack, added ones follow those, and z runs across the layers. Each near atom is at its periodic image nearest the defect, so a bond may cross the cell's edge. An IAO charge is an atom's charge in our DFT code's intrinsic atomic orbitals.", "band_edges_eV": {"HSE06": {"Ge": {"valence": 0.0, "conduction": 0.67}, "amorphous GeO₂": {"valence": -3.22, "conduction": 1.96}}, "HISS": {"Ge": {"valence": 0.0, "conduction": 0.93}, "amorphous GeO₂": {"valence": -3.68, "conduction": 2.6}}, "TASK": {"Ge": {"valence": 0.0, "conduction": 0.73}, "amorphous GeO₂": {"valence": -2.78, "conduction": 2.45}}, "r²SCAN": {"Ge": {"valence": 0.0, "conduction": 0.26}, "amorphous GeO₂": {"valence": -2.57, "conduction": 1.37}}, "G₀W₀ from HSE06, in the bulk crystal, on HSE06's scale, with no like correction to the defect's levels": {"known_error": "G₀W₀'s edges aren't shown to be better than the hybrids'.", "Ge": {"valence": -0.51, "conduction": 0.27}}}, "binding_energy_eV": {"against a free H atom": {"with both in charge 0": {"HSE06": 3.77, "HISS": 3.85, "r²SCAN": 3.68}, "at the valence edge": {"HSE06": 3.77, "HISS": 3.85, "r²SCAN": 3.68}, "at mid-gap": {"HSE06": 3.77, "HISS": 3.85, "r²SCAN": 3.68}, "at the conduction edge": {"HSE06": 3.65, "HISS": 3.82, "r²SCAN": 3.68}}, "against interstitial H, as found at one place 5.6 Å into the amorphous GeO₂": {"at the valence edge, where HSE06 gives that the charge +1": {"HSE06": 1.51, "r²SCAN": 1.58}, "at mid-gap, where HSE06 gives that the charge +1": {"HSE06": 1.84, "r²SCAN": 1.71}, "at the conduction edge, where HSE06 gives that the charge −1": {"HSE06": 1.92, "r²SCAN": 1.85}}}, "reaction_energy_at_mid-gap_eV": {"exchanging atoms with H₂ molecules": {"HSE06": -1.51, "HISS": -1.59, "r²SCAN": -1.34}}, "effect on the gap of Ge": {"bare, it has a deep level in the gap, with a charge that has rebonded; with the passivant, it is neutral across the gap": ["HSE06", "HISS"], "bare, it is neutral across the gap; with the passivant, it is neutral across the gap": ["r²SCAN"]}, "lowest_held_charges_as_the_Fermi_level_rises_through_that_gap": {"bare": {"HSE06": ["0", "−1"], "HISS": ["0", "−1"], "TASK": ["0", "−1"], "r²SCAN": ["0"]}, "passivated": {"HSE06": ["0"], "HISS": ["0"], "r²SCAN": ["0"]}}, "charge_transition_levels_eV": {"bare": {"+1/0": {"HSE06": -0.65, "HISS": -0.82, "TASK": -1.3, "r²SCAN": -0.96}, "0/−1": {"HSE06": 0.54, "HISS": 0.9, "TASK": 0.54, "r²SCAN": 0.29}}, "passivated": "No deep level was found."}, "agreement_of_the_functionals": {"spread_of_the_binding_energy_at_mid-gap": "0.17 eV, or 5% of HSE06's binding energy", "all_give_the_reaction_with_the_elements_one_sign": true, "all_give_one_effect_on_the_gap": false}, "bare_at_mid-gap_in_HSE06": [{"charge": "0", "net_spin_moment_mu_B": 1, "atoms": [{"atom": "O101", "bonds_angstrom": {"Ge119": 1.735, "Ge93": 1.778}, "bond_angles_degrees": [119.7], "iao_charge": -0.81, "iao_charge_in_the_clean_stack": -0.82}, {"atom": "Ge83", "bonds_angstrom": {"Ge67": 2.43, "Ge73": 2.435, "Ge75": 2.448}, "bond_angles_degrees": [108.5, 110.1, 110.9], "iao_charge": 0.01, "iao_charge_in_the_clean_stack": -0.04}, {"atom": "Ge93", "bonds_angstrom": {"O178": 1.77, "O101": 1.778, "Ge92": 2.393, "Ge96": 2.444}, "bond_angles_degrees": [98.3, 98.4, 106.3, 106.3, 118.7, 124.6], "iao_charge": 0.82, "iao_charge_in_the_clean_stack": 0.45}], "new_bonds_angstrom": {"Ge93–O101": 1.78}, "broken_bonds_angstrom": {"Ge83–Ge93": 3.55}, "largest_move_of_a_host_atom_angstrom": {"within 5 Å": 1.0, "beyond": 0.12}, "hirshfeld_spins": {"Ge83": 0.47}, "hyperfine_couplings_MHz": [{"atom": "Ge83", "isotope": "Ge-73", "isotropic": -121.4, "principal_values": [-170.2, -97.4, -96.7]}, {"atom": "Ge56", "isotope": "Ge-73", "isotropic": -13.3, "principal_values": [-18.2, -11.1, -10.6]}, {"atom": "Ge67", "isotope": "Ge-73", "isotropic": -5.7, "principal_values": [-11.5, -3.4, -2.4]}, {"atom": "Ge73", "isotope": "Ge-73", "isotropic": 3.7, "principal_values": [1.0, 4.6, 5.4]}], "localised_orbitals": [{"eV": 0.46, "spin": "down", "filling": 0.0, "share_on_the_near_atoms": 0.61, "largest_shares": {"Ge83": 0.35, "Ge67": 0.06}}], "included_correction_for_periodic_images_eV": 0.0}], "passivated_in_HSE06": [{"charge": "0", "net_spin_moment_mu_B": 0, "atoms": [{"atom": "O101", "bonds_angstrom": {"H102": 0.977, "Ge119": 1.726}, "bond_angles_degrees": [115.8], "iao_charge": -0.82, "iao_charge_in_the_clean_stack": -0.82}, {"atom": "H102", "bonds_angstrom": {"O101": 0.977}, "iao_charge": 0.38, "iao_charge_in_the_clean_stack": 0.38}], "distances_across_the_defect_angstrom": {"O101–H102": 0.98}, "largest_move_of_a_host_atom_angstrom": {"within 5 Å": 0.01, "beyond": 0.0}, "included_correction_for_periodic_images_eV": 0.0, "near_atoms_angstrom": {"H102": [0.35, 0.27, -0.2], "O101": [-0.35, -0.27, 0.2], "Ge119": [0.12, -1.83, 0.77], "O199": [1.05, 1.23, -1.34], "O139": [1.74, -1.88, 1.43], "Ge92": [-0.11, 1.13, -2.73], "O200": [0.15, -2.99, -0.56], "Ge93": [-1.62, -0.79, -2.58], "O173": [-0.9, -2.11, 2.16], "O178": [-2.84, -0.47, -1.34], "Ge103": [2.48, 2.09, -0.75], "O157": [3.24, 0.89, 0.32], "H97": [3.03, -1.14, -1.33], "O133": [-3.25, 1.11, 1.03], "Ge96": [-0.47, -2.91, -2.24], "Ge129": [-3.51, 0.99, -0.68], "O135": [2.02, 3.24, 0.5], "O177": [-3.06, -2.63, 0.66], "Ge126": [-2.61, -2.29, 2.31]}}], "hydrogen's_vibrations_in_r²SCAN": {"charge": "0", "stretches_with_only_that_bond's_atoms_moving_per_cm": [{"bond": "O101–H102", "length_angstrom": 0.982, "with_H": {"harmonic": 3349, "anharmonic_fundamental": 3045}, "with_D": {"harmonic": 2438, "anharmonic_fundamental": 2278}}], "harmonic_modes_of_its_H_with_all_other_atoms_held_per_cm": [690, 1020, 3251], "their_zero_point_energy_eV": {"H": 0.308, "D": 0.218}}, "higher_forms_with_the_passivant": {"charge 0": {"r²SCAN": [{"eV_higher": 0.17, "net_spin_moment_mu_B": 0}]}}, "run_times": ["r²SCAN relaxation in our DFT code, 41 runs (201 to 203 atoms): 109 to 1,544 s each on 16 vCPUs (AMD EPYC, AMD EPYC 9755, AMD EPYC 9R45, Intel Xeon, Intel Xeon 6975P-C, Intel Xeon Platinum 8259CL, Intel Xeon Platinum 8375C).", "search of the defect's forms with the learned potential PET-MAD, 4 runs (201 to 203 atoms): 231 to 540 s each on 16 vCPUs (AMD EPYC, Intel Xeon).", "r²SCAN single point with a search for lower states in our DFT code, 10 runs (201 to 203 atoms): 102 to 710 s each on 32 vCPUs (AMD EPYC, Intel Xeon).", "r²SCAN rough single points on the proposed forms in our DFT code, 10 runs (201 to 203 atoms): 116 to 333 s each on 16 vCPUs (AMD EPYC, AMD EPYC 9755, Intel Xeon, Intel Xeon 6975P-C).", "HSE06 relaxation in our DFT code, 8 runs (201 to 203 atoms): 265 to 2,039 s each on 32 vCPUs (AMD EPYC, AMD EPYC 9755, Intel Xeon).", "HSE06 single point with a search for lower states in our DFT code (202 atoms): 50 s on one H200.", "HSE06 single point with a search for lower states in our DFT code, 4 runs (201 to 202 atoms): 804 to 1,508 s each on 32 vCPUs (AMD EPYC, Intel Xeon).", "HISS single point with a search for lower states in our DFT code, 3 runs (201 atoms): 950 to 1,627 s each on 32 vCPUs (AMD EPYC, AMD EPYC 9755, Intel Xeon).", "HISS single point with a search for lower states in our DFT code (202 atoms): 68 s on one H200.", "TASK single point with a search for lower states in our DFT code, 4 runs (201 to 202 atoms): 105 to 264 s each on 32 vCPUs (AMD EPYC, Intel Xeon).", "relaxations with a learned potential, and not DFT, 7 runs (202 to 203 atoms): 6 to 15 s each on one shared H100.", "HISS single point with a search for lower states in our DFT code (202 atoms): 59 s on one H100.", "r²SCAN displacements of hydrogen in our DFT code (202 atoms): 1,945 s on 16 vCPUs (Intel Xeon).", "r²SCAN relaxation in our DFT code, 3 runs (202 to 203 atoms): 13 to 20 s each on one H100.", "HSE06 relaxation in our DFT code, 2 runs (203 atoms): 19 to 20 s each on one H100.", "HSE06 single point with a search for lower states in our DFT code, 3 runs (203 atoms): 46 to 49 s each on one H100."]}